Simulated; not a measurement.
{"formula": "K3SmGa3B12S12I", "space_group": "P6_322", "property": "the gap in a hybrid whose share of exact exchange follows the crystal's screening", "method": {"name": "a dielectric-dependent hybrid, starting from the crystal as relaxed in r²SCAN", "program": "dft", "run_in": "DD-r²SCANH", "in_general": "DD-r²SCANH is r²SCAN with a share 1/ε∞ of exact exchange at every range. Elements beyond Ni bring spin–orbit coupling, except beside some lanthanides. Zero-point motion, narrowing wide gaps by up to 1 eV, is omitted. Allowing for both, over 39 solids (Riemelmoser et al., 2026, Nat. Commun. 17, 8323) its mean error was 0.1 eV for gaps under 4.5 eV and 0.4 above. HSE06 rivals it only below 2 eV. The DFT code gives the permittivity and the levels, and our own scripts find the band edges among them.", "caveats": ["This hybrid has no fitted number, but its authors chose r²SCAN as its base by agreement with measured band gaps, and this crystal may have been among those compared.", "Our PAW files hold the 4f electrons of Sm in the core, as those of a trivalent ion, so its 4f moments and levels are left out unless a method treats that shell by name."]}, "notes": ["The DFT code calculated the crystal as relaxed in r²SCAN, with no atom moved, in the dielectric-dependent hybrid DD-r²SCANH, which here is r²SCAN with 24.5% exact exchange at every range.", "The 4f electrons of Sm are held in the core, so this is the gap between the other bands, and any 4f level inside it is missed. The hybrid's stated error wasn't measured on such crystals.", "The DFT code can't include spin–orbit coupling with that core, and with I present the coupling may narrow the gap, by anything from next to nothing to some tenths of an eV or more."], "values": {"band_gap_by_DD-r²SCANH_in_eV": 4.31, "excess_of_the_least_direct_gap_over_the_band_gap_by_DD-r²SCANH_in_eV": 0, "electronic_permittivity_by_r²SCAN": 4.08}, "structure": {"cell": {"a": 12.94, "c": 9.311}, "sites": [["K", "6g", 0.782, 0, 0], ["Sm", "2c", "1/3", "2/3", 0.25], ["Ga", "6g", 0.4601, 0, 0], ["B", "12i", 0.2047, 0.5365, 0.7842], ["B", "12i", 0.2527, 0.5889, 0.6064], ["S", "12i", 0.0671, 0.3936, 0.8212], ["S", "12i", 0.1589, 0.5072, 0.447], ["I", "2b", 0, 0, 0.25]], "relaxed_in": "r²SCAN", "starting_structure": "a measured one from the Crystallography Open Database"}, "notes_on_the_results": {"notes": ["That share is the inverse of the electronic permittivity, which by perturbation theory in r²SCAN is 4.08, the mean of the principal values 3.95, 3.95 and 4.35.", "Band gap in DD-r²SCANH, without spin–orbit coupling: 4.31 eV, direct, at Γ."]}, "run_times": {"this_calculation": ["r²SCAN DFPT permittivity and Born charges with their ground state (64 atoms, 3×3×3 k-mesh, 4×4×4 k-mesh for the field's response in a reduced basis): 19 min on 32 vCPUs (AMD EPYC).", "r²SCAN-based global hybrid single point with band energies (64 atoms, 2×2×2 k-mesh, bands at 3 k-points): 28 min on 32 vCPUs (Intel Xeon).", "Together these used 25 vCPU-hours."]}}